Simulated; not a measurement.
{"formula": "LiMgRhH6", "space_group": "P-43m", "property": "refractive index and optical absorption", "method": {"name": "r²SCAN by independent particles, moved to HSE06's gap, without excitons, local fields, phonons or spin–orbit coupling", "program": "dft", "known_error": "In our tests on 54 crystals with direct gaps over 1.2 eV, it missed the refractive index measured below the gap by 3% on average, while Abbe numbers were about a quarter too high, and absorption near the edge was often only half the measured."}, "notes": ["If this gap lies between the filled and the empty d levels of Rh, excitations within that shell can absorb light far below it.", "The onsets share the error of HSE06's gap. In our tests on 13 compounds of Ru, Rh or Os without moments, to which it gave under 2.3 eV, HSE06's gap was always wider than the measured one, by 0.35 eV on average.", "The remaining notes are on the crystal's structure and ground state.", "The gap in r²SCAN is typically 20 to 30% too narrow, by our tests."], "values": {"refractive_index_at_long_wavelengths": 2.13, "electronic_permittivity": 4.56, "refractive_index_at_589_nm": 2.2, "abbe_number": 24, "onset_of_direct_absorption_at_1_per_μm_eV": 4.84, "onset_above_band_gap_eV": 0.99, "onset_of_direct_absorption_at_10_per_μm_eV": 5.26, "direct_absorption_at_589_nm_per_μm": 0, "efficiency_of_an_ideal_solar_cell_0.5_μm_thick_by_direct_absorption_percent": 0.0}, "structure": {"cell": {"a": 6.612}, "sites": [["Li", "1a", 0, 0, 0], ["Li", "3d", 0.5, 0, 0], ["Mg", "1b", 0.5, 0.5, 0.5], ["Mg", "3c", 0, 0.5, 0.5], ["Rh", "4e", 0.2581, 0.2581, 0.2581], ["H", "12i", 0.2512, 0.2512, 0.505], ["H", "12i", 0.2529, 0.2529, 0.0113]], "relaxed_in": "r²SCAN", "starting_structure": "a guess, made by putting other elements into another crystal's structure, and relaxing or resizing it with learned potentials"}, "ground_state": {"method": "r²SCAN", "program": "dft", "energy_above_hull_meV_per_atom": 0, "magnetic_order": "none"}, "notes_on_the_results": {"notes": ["Every transition is moved up by 0.68 eV, which makes the least direct gap 4.44 eV, as in HSE06. The band gap in HSE06 is 3.85 eV, and without phonons nothing is absorbed between the two.", "The transition across r²SCAN's least direct gap, at Γ, is forbidden or nearly so: its Kane energy 2|p|²/m is under 0.01 eV. The first transition at that point whose mean Kane energy is 1 eV or more lies 1.34 eV higher.", "Direct absorption that is under 1 per μm, but can still matter in a thick piece, begins at the least direct gap of 4.44 eV.", "Up to 11 eV, the mean ε₂, smoothed by 0.1 eV, has peaks of 12 at 5.9 eV and 7.6 at 8.9 eV."]}, "run_times": {"this_property": ["HSE06 single point with band energies (36 atoms, 3×3×3 k-mesh, bands at 3 k-points): 12 s on 16 vCPUs (AMD EPYC).", "r²SCAN single point with independent-particle optics (36 atoms, 54 k-points, 170 bands, k·p interpolation between the k-points): 91 s on 4 vCPUs (Intel Xeon).", "r²SCAN single point with independent-particle optics (36 atoms, 54 k-points, 1 k-point for the optics, 72 empty bands): 28 s on 4 vCPUs (Intel Xeon).", "Together these used 11 vCPU-minutes."]}}